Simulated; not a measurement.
{"formula": "Mn3Pd2Pt3", "space_group": "Cmmm", "property": "magnetic ground state among collinear orders", "method": {"name": "r²SCAN", "program": "dft", "known_error": "On metals of V to Ni other than oxides and halides in our tests, it told rightly whether a magnet has a net moment or is an antiferromagnet in 82 of 96, made strong magnets' net moments 14% too large on average, and gave moments to 13 of 22 that have no magnetic order. Its competing phases and elements may have used any of our builds. Put on one zero, their energies agreed within 0.13 meV per atom in nine of ten, but about one magnetic run in fifty ended in another state."}, "notes": ["The moments are spins alone, and a site's is that within a sphere whose radius is about 0.4 of its atom's shortest bond.", "A label such as Mn1 counts that element's sites, in the structure's order.", "The values with spin–orbit coupling rest on a further run, with no atom moved and the spins started along c. All the others leave it out.", "Moments that are too large can reverse the polarisation's sign, as they do in iron.", "In our tests r²SCAN made most magnetic metals' net moments too large, a few by over half. A weak moment can be several times too large, and even a large one may not be real.", "r²SCAN's large moments on Mn made several metals' volumes over 5% too large in our tests."], "caution": "Some of these results are doubtful; see the notes after them.", "values": {"magnetic_order": "ferrimagnetic", "kind_of_order_is_decided_in_this_method": true, "net_moment_μB_per_formula_unit": 4.1, "magnetisation_T": 0.4, "site_moments_μB": {"Mn1": -4.12, "Mn2": 4.08, "Pt1": 0.11}, "spin_polarisation_at_fermi_level_percent": -20, "with_spin_orbit": {"sizes_of_spin_moments_μB": {"Mn": 4.08}, "net_spin_moment_μB_per_formula_unit": 4.2}, "without_it_on_the_same_k_points": {"sizes_of_spin_moments_μB": {"Mn": 4.09}, "net_spin_moment_μB_per_formula_unit": 4.18}, "list_of_orders": [{"order": "the ground state's order (spins opposed in all of the Mn1–Mn2 pairs at 3.01 Å, none of the Mn2–Mn2 pairs at 3.63 Å and none at 3.69 Å)", "energy_meV_per_magnetic_atom": -65}, {"order": "spins opposed in all of the Mn1–Mn2 pairs at 3.01 Å, all of the Mn2–Mn2 pairs at 3.63 Å and half at 3.69 Å", "energy_meV_per_magnetic_atom": -46}, {"order": "spins opposed in half of the Mn1–Mn2 pairs at 3.01 Å, none of the Mn2–Mn2 pairs at 3.63 Å and all at 3.69 Å", "energy_meV_per_magnetic_atom": -28}, {"order": "parallel spins", "energy_meV_per_magnetic_atom": 0}]}, "structure": {"cell": {"a": 7.579, "b": 7.897, "c": 3.969}, "sites": [["Mn", "2a", 0, 0, 0], ["Mn", "4j", 0, 0.2642, 0.5], ["Pd", "4h", 0.2343, 0, 0.5], ["Pt", "2b", 0.5, 0, 0], ["Pt", "4e", 0.25, 0.25, 0]], "relaxed_in": "r²SCAN", "starting_structure": "a calculated one from the Open Quantum Materials Database"}, "ground_state": {"method": "r²SCAN", "program": "dft", "energy_above_hull_meV_per_atom": 14}, "notes_on_the_results": {"notes": ["By their coarse meshes of k-points, the list's energies can be several meV off.", "The polarisation is averaged over about 0.1 eV, and is negative since it favours the minority spin.", "Spins are opposed in all of the Mn1–Mn2 pairs at 2.88 Å and in none of the Mn2–Mn2 pairs at 3.72 Å.", "This is the lowest state found from 14 collinear starts. The list's distances and energies, per Mn, are from rougher runs with fewer k-points, on the structure relaxed from parallel spins. With the two compared states relaxed and with the full k-points, this state lies 91 meV per Mn below parallel spins. The list leaves out further states, from −28 up."]}}